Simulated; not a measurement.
{"formula": "YCuIn", "space_group": "P6_3/mmc", "property": "optical response and colour of a metal", "method": {"name": "r²SCAN", "program": "dft", "known_error": "In our tests on 21 metals, its reflectance near 633 nm missed the measured one by 4 percentage points in the median, but by 19 to 28 in copper, TiN and AuAl₂, and in an earlier test by 38 in VN."}, "notes": ["The spectrum is that of independent particles, without local fields or spin–orbit coupling. The free electrons' damping isn't calculated, but taken as 0.1 eV. The transitions between bands are smeared by 0.1 eV, and their lifetimes, which would smooth peaks and dips, are left out.", "A reflectance is a flat surface's at normal incidence, and the colour is that of its mirror reflection in daylight. They and ε are means over polarisations. The film is free-standing and has that mean ε, and the sunlight is AM1.5G. The sphere is far smaller than the wavelength, and a value for a range is a mean over photon energy. The dip is the lowest clear local minimum from 390 to 750 nm, and its place is only rough.", "r²SCAN puts the filled d bands of Cu too high, so any transitions from them begin too low, in a true metal by some tenths of an eV.", "The lowest plasmon is taken as the first energy at which ε₁ rises through zero with an ε₂ under 2, or under 5 if that zero is sharp. The strongest peak of energy loss can lie far higher. Over 8 eV ε₁ often grazes zero, so the plasmon can be many eV wide, and another zero could have counted. Its energy hasn't been tested against measurement."], "structure": {"cell": {"a": 4.581, "c": 7.115}, "sites": [["Y", "2a", 0, 0, 0], ["Cu", "2c", "1/3", "2/3", 0.25], ["In", "2d", "1/3", "2/3", 0.75]], "relaxed_in": "r²SCAN", "starting_structure": "a calculated one from the Open Quantum Materials Database"}, "values": {"unscreened_plasma_energy_of_free_electrons_eV": 4.99, "least_unscreened_plasma_energy_over_polarisations_eV": 4.07, "polarisation_of_plasmon_and_onset": "along c", "lowest_plasmon_eV": 12.52, "interband_onset_eV": null, "reflectance_percent": {"450 nm": 30, "550 nm": 47, "633 nm": 57, "650 nm": 58}, "permittivity_at_633_nm": {"ε1": -6.0, "ε2": 11}, "dip_in_reflectance": {"wavelength_nm": 460, "reflectance_percent": 29}, "interband_ε2": {"0.5 eV": 30, "0.75 eV": 32, "1 eV": 20, "1.25 eV": 14, "1.5 eV": 19, "2 eV": 10, "3 eV": 7.1, "5 eV": 7.8}, "plasmonic_quality_−ε1/ε2_at_633_nm": 0.55, "colour_CIELAB": {"L*": 74, "a*": 5, "b*": 21, "C*": 21}, "sunlight_absorbed_by_an_opaque_piece_percent": 43, "daylight_through_a_10_nm_film_percent": 47, "width_of_hyperbolic_range_eV": 0.0, "absorption_of_a_small_sphere_in_water_um2_per_um3": {"400 to 700 nm": 25, "700 to 1350 nm": 7.2}, "mean_interband_ε2_from_800_to_2500_nm": 23}, "ground_state": {"method": "r²SCAN", "program": "dft", "energy_above_hull_meV_per_atom": 56, "magnetic_order": "none"}, "notes_on_the_results": {"notes": ["The free electrons' plasma energy is 4.99 eV (4.1 across c and 6.4 along c). The plasmon is given for light polarised along c, where the crystal conducts best. That polarisation's ε₁ first rises through zero at 3.11 eV, but with an ε₂ of 7.1 that is too damped to count as a plasmon. The lowest zero that is sharp, or has little loss, is the plasmon at 12.52 eV.", "Up to 8 eV, the mean ε₂ of the transitions between bands has local peaks of 19 at 1.5 eV and 12 at 4.1 eV. For light polarised along c, the ε₂ of the transitions between bands is already over 1 at 0.3 eV, the lowest energy that is looked at, so no onset is given. A clear window, in which it stays under 1 just above the plasmon, is looked for only where the plasmon lies under 5 eV.", "At 633 nm, by axis, ε is −4.5 + 9.7i across c and −9.1 + 14i along c. Depending on the polarisation, it reflects 54% across c and 64% along c, a contrast of 10 points.", "Between 0.5 and 5 eV, a small sphere of it in water absorbs with its most prominent peak at 2.36 eV, where its cross-section for each volume is 34 μm² per μm³ and ε is −4.1 + 7.4i for the polarisation that absorbs most. By 5 eV that cross-section has risen further, to 68. The sphere's plasmon needs ε₁ near −3.5 and a small ε₂.", "From 2.40 eV to 3.11 eV, ε₁ is negative for one polarisation and positive for another, and that is the widest of several such stretches. But to count as hyperbolic it has to be larger in size than ε₂ in both, and no such range is 0.05 eV wide. Within that stretch it comes nearest at 2.54 eV, where ε is 1.7 + 5.1i across c and −2.4 + 7.4i along c.", "The remaining notes are on the crystal's structure and ground state.", "The crystal lies 56 meV per atom above another structure of this formula, one from the Materials Project in space group P-62m."]}, "run_times": {"this_property": ["r²SCAN single point with independent-particle optics (6 atoms, 600 k-points, 93 bands, k·p interpolation between the k-points): 36 s on 4 vCPUs (AMD EPYC)."]}}